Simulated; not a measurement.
{"formula": "CuAuSn", "space_group": "I4/mmm", "property": "electron–phonon coupling and superconductivity", "method": {"name": "Harmonic phonons and their coupling to the electrons by linear response in PBEsol, with spin–orbit coupling, and then the isotropic Eliashberg equations, with an assumed μ* of 0.13, the conventional value (arXiv:cond-mat/9604124), which we take at the phonons' root mean square energy", "program": "dft", "known_error": "In our tests on 11 heavy superconductors it gave 0.4 to 3.4 times the measured transition temperatures, and typically 0.8 times."}, "notes": ["The mesh of phonons stands for a supercell 11 Å wide. The electrons' smearing of 0.4 eV, with which the phonons were calculated, can hide a weak charge-density wave. For the sums over the Fermi surface, the phonons and their coupling were interpolated onto a much denser mesh.", "Our own script gets the gap at 0 K, which is Δ and not 2Δ, from the isotropic transition by Mitrović's fit, the coherence length from that gap, and the penetration depth from λ and the plasma energy, as means over directions for a crystal without defects.", "It's in PBEsol since we don't run r²SCAN's linear response with spin–orbit coupling."], "caution": "Some of these results are doubtful; see the notes after them.", "values": {"electron_phonon_coupling_lambda": 0.45, "lambda_by_the_element_that_moves": {"Cu": 0.13, "Au": 0.19, "Sn": 0.14}, "three_lowest_branches_share_of_lambda_percent": 40, "most_strongly_coupled_share_of_the_zone_that_gives_half_of_lambda_percent": 43, "superconducting_temperature_K": 0.32, "superconducting_temperature_at_other_mu_star_K": {"0.10": 0.62, "0.16": 0.14}, "superconducting_temperature_anisotropic_K": 0.36, "superconducting_temperature_by_mcmillans_formula_K": 0.38, "superconducting_temperature_by_allen_and_dynes_formula_K": 0.39, "superconducting_gap_meV": 0.049, "london_penetration_depth_nm": 34, "coherence_length_nm": 3000, "sommerfeld_coefficient_with_phonon_enhancement_mJ_per_K2_per_mol_of_formula_units": 3.2, "states_of_both_spins_at_fermi_level_per_eV_per_atom": 0.31, "plasma_energy_eV": 7.0, "root_mean_square_fermi_speed_1e6_m_per_s": 1.04, "coupling_weighted_logarithmic_mean_phonon_energy_meV": 7.7, "coupling_weighted_root_mean_square_phonon_energy_meV": 10, "lambda_times_mean_square_phonon_energy_meV2": 47, "phonon_energy_below_which_half_of_lambda_lies_meV": 7.0, "highest_phonon_energy_meV": 25}, "structure": {"cell": {"a": 4.109, "c": 12.839}, "sites": [["Cu", "4c", 0, 0.5, 0], ["Au", "4e", 0, 0, 0.1312], ["Sn", "4e", 0, 0, 0.3451]], "relaxed_in": "r²SCAN", "starting_structure": "a calculated one from the Materials Project"}, "ground_state": {"method": "r²SCAN", "program": "dft", "energy_above_hull_meV_per_atom": 24, "magnetic_order": "none"}, "notes_on_the_results": {"notes": ["The values aren't for the structure given, but for the one to which it relaxes again in PBEsol without spin–orbit coupling, where its volume is 2.0% smaller.", "The anisotropic transition temperature is from equations that let the gap vary over the Fermi surface, and follow the density of states away from the Fermi level. At a quarter of that temperature, the middle 90% of the states at the Fermi level have gaps of 0.038 to 0.066 meV, a spread of 54% of their mean. With a transition under 1 K, that spread is unsure, and isn't among the values.", "With an eighth of the points on the mesh for the Fermi surface, λ comes out within 1%, and the transition within 0.1 K. The full mesh's density of states is within 3% of the converged one. The phonons' own mesh wasn't refined. At q = (0.5, 0, 0.5) in the reciprocal axes of the cell that is given, where a distortion would double the primitive cell, the phonons are merely interpolated, so an instability there could be missed."]}, "run_times": {"this_property": ["PBEsol single point, 2 runs (6 atoms): 5 s (100 k-points) and 9 s (800 k-points) on 4 vCPUs (Intel Xeon).", "PBEsol relaxation (6 atoms, 400 k-points, 5 steps): 11 s on 4 vCPUs (Intel Xeon).", "PBEsol+SOC DFPT electron–phonon coupling with its ground state, Boltzmann resistivity and Eliashberg equations (6 atoms, 432 k-points, 16-point q-mesh, 8,192-point fine k- and q-mesh): 5.2 h on 60 vCPUs (Intel Xeon).", "Together these used 315 vCPU-hours."]}}